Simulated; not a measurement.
{"step": "CH2CH(CH)O* + O* → CHCH(CH)O* + OH*", "face": "Ir(100)", "about": "Part of a network of reactions for the thermal atomic layer deposition of Ir on itself. The slab was cut from the crystal at rev-vdW-DF2's lattice (a = 3.859 Å), and is 7.7 Å thick, with its lowest 60% of atoms held. In rev-vdW-DF2 its surface energy is 22% above that of the lowest face that was tried, (111). In rev-vdW-DF2's tests of this slab with Cl, CO and an adatom, a finer k-mesh than the energies' moved an energy of adsorption by up to 0.009 eV (0.5%), a wider cell (where the site was the same) by 0.02 eV (0.9%), and more held layers by 0.06 eV (3.3%), where the percentages are of those energies' mean size. This face is as it was cut. A real clean Ir(100) takes on a denser, nearly hexagonal top layer, which many adsorbates undo, and which wasn't calculated.", "method": "Plane-wave PAW DFT in our DFT code. rev-vdW-DF2 made the structures and vibrations, from starts that learned potentials proposed, and r²SCAN+rVV10, optB88-vdW and RPBE are single points on those structures. optB88-vdW is close kin to rev-vdW-DF2, so their agreement shows little, and RPBE has no dispersion, so it binds large fragments too weakly. A star marks what is adsorbed. Each fragment is alone in its cell on a clean face, where a film that grows is crowded and rough. Energies are electronic, with no zero-point energy unless they say so. The slab is Ir80, with its lowest 48 atoms held, in a cell of 1.19 nm² by 25 Å, with a dipole correction. Its k-mesh is 2×2 shifted for structures and 3×3 shifted for energies, which are extrapolated from a Gaussian smearing of 0.2 eV. Each energy had a search for lower electronic states. rev-vdW-DF2's also tested for a magnet, and the other methods have spin only where it found one. Wavenumbers are with the slab held still, so by the reduced mass the stretch of a bond to one of its atoms is too low, by up to about half where that atom is much the lighter. Reactants and products are each at their lowest found, and apart, from runs that aren't among those timed here. Atoms count as bonded within 1.22 times the sum of their covalent radii plus 0.1 Å, and hollows of different stacking aren't told apart.", "search": "The learned potential PET-MAD began 18 scans and 40 guesses with the bonds half made, and refined the lowest, which it also tried at 24 other places. Another learned potential climbed from 32 copies of the lowest tops. DFT tried 3 of the lowest paths, and a lower one may exist. Moves between sites and conformers are taken to be faster than the step. One calculator jumped between all these structures, which is the likely cause of any warning on its trajectory's energy.", "known_errors": ["Against 15 barriers of small molecules on Ru, Rh, Ir and NiAl, derived from measurements (three are those of functionals that match molecular beams, one of them RPBE), the mean absolute error was 0.41 eV (46% of the mean size) in rev-vdW-DF2, 0.50 (55%) in r²SCAN+rVV10, 0.35 (39%) in optB88-vdW and 0.16 (18%) in RPBE. On average rev-vdW-DF2 put the 7 from the gas 0.56 eV (77%) too low, the 5 splittings on the surface 0.29 eV (31%) too low and the 3 recombinations 0.28 eV (22%) too high. In rev-vdW-DF2, 29 differences between them of over 0.2 eV (0.87 on average) were 58% off, and 86% had the right sign. So rev-vdW-DF2 missed our pass mark (0.2 eV and 25%, with differences under 50% off and 85% right in sign). RPBE met it. Trends between faces are barely tested. No measured case had a halogen, a precursor or a large ligand, or was on Mo or a silicide.", "A random 162 steps were searched again on PET-MAD alone, about three times as hard and from another seed. In rev-vdW-DF2 its top was over 0.1 eV lower (about 14% of a typical barrier) in 24, and that much higher in 11. Only 10 of the lower ones were converged saddles that lead to the products, and those were at most 0.5 eV lower.", "As a test of the program alone, VASP made r²SCAN+rVV10 single points on the same structures for 1099 steps of smaller fragments without spin. Its barriers differed from our DFT code's by a mean 0.004 eV (0.6% of their mean size), and by at most 0.03."], "outcome": "The top is a saddle that was converged on DFT's forces, with a negative curvature along its mode. DFT relaxations from its two sides gave the structures before and after it. Those could stop at 0.05 eV/Å, so either may be a shelf and no true minimum.", "top_above_the_reactants_eV": {"rev-vdW-DF2": 1.07, "r²SCAN+rVV10": 1.22, "optB88-vdW": 1.15, "RPBE": 1.09, "range": "0.15 eV, 13% of their mean size (0.15 eV without RPBE)"}, "reaction_energy_eV": {"rev-vdW-DF2": -0.07, "r²SCAN+rVV10": -0.08, "optB88-vdW": -0.01, "RPBE": -0.14, "range": "0.13 eV, of values near zero (0.07 eV without RPBE)", "signs": "too near zero to tell"}, "rates": {"about": "By transition-state theory, at kT/h over the highest in free energy of the top and the two sides, with no tunnelling, diffusion or count of equivalent paths. Where two fragments meet, a constant is per site, and is to be multiplied by both coverages. The adsorbate's atoms vibrate harmonically on a rigid slab, with imaginary modes and those under 50 cm⁻¹ raised to that, which understates the entropy of what is loosely bound.", "°C": [200, 300, 400], "forward": {"rev-vdW-DF2_zero_point_change_to_the_top_eV": -0.18, "rev-vdW-DF2_prefactor_over_the_top_at_300_°C_per_s": "6.7e+12", "log10_rate_constant_per_s": {"rev-vdW-DF2": [3.2, 4.9, 6.2], "r²SCAN+rVV10": [1.7, 3.7, 5.1], "optB88-vdW": [2.4, 4.3, 5.6], "RPBE": [3.1, 4.8, 6.1], "range": [1.5, 1.2, 1.1], "range_without_RPBE": [1.5, 1.2, 1.1]}}, "backward": {"rev-vdW-DF2_zero_point_change_to_the_top_eV": -0.15, "rev-vdW-DF2_prefactor_over_the_top_at_300_°C_per_s": "4.4e+12", "log10_rate_constant_per_s": {"rev-vdW-DF2": [2.0, 3.9, 5.2], "r²SCAN+rVV10": [0.4, 2.6, 4.1], "optB88-vdW": [2.0, 3.9, 5.2], "RPBE": [1.2, 3.2, 4.6], "range": [1.6, 1.3, 1.1], "range_without_RPBE": [1.6, 1.3, 1.1]}}}, "in_rev-vdW-DF2": {"apart": {"CH2CH(CH)O*": "C to 2 Ir; C to 1 Ir; O to 2 Ir", "O*": "O to 2 Ir", "CHCH(CH)O*": "C to 2 Ir (×2); O to 1 Ir", "OH*": "O to 2 Ir"}, "along_the_path": {"before": {"eV_against_the_top_on_the_structures_mesh": -0.99, "parting_C5–H6_Å": 1.1, "forming_H6–O9_Å": 2.37, "bonded": "C to 2 Ir; C to 1 Ir; O to 1 Ir; O to 2 Ir"}, "top": {"eV_against_the_top_on_the_structures_mesh": 0.0, "parting_C5–H6_Å": 1.43, "forming_H6–O9_Å": 1.25, "bonded": "C to 2 Ir; C to 1 Ir; O to 1 Ir; O to 2 Ir"}, "after": {"eV_against_the_top_on_the_structures_mesh": -0.95, "parting_C5–H6_Å": 2.37, "forming_H6–O9_Å": 0.98, "bonded": "C to 2 Ir (×2); O to 1 Ir; O to 2 Ir"}}, "at_the_top": {"bonds_to_the_slab_Å": {"C1–Ir(s)": [2.08, 2.08], "C5–Ir(s)": [1.99], "O8–Ir(s)": [1.96], "O9–Ir(s)": [2.03, 2.04]}, "own_bonds_Å": {"C1–H2": 1.1, "C1–C3": 1.54, "C3–H4": 1.11, "C3–C5": 1.52, "C5–H7": 1.1, "C3–O8": 1.44, "H6–O9": 1.25}, "bader_charge_e": -1.24, "bader_charges_e": {"C1": -0.27, "H2": 0.06, "C3": 0.49, "H4": 0.04, "C5": -0.31, "H6": 0.39, "H7": 0.06, "O8": -0.85, "O9": -0.83}, "work_function_eV": {"clean": 5.81, "with_it": 5.49}, "d_band_centre_of_the_bonded_atoms_when_clean_eV": -2.02, "largest_move_of_a_slab_atom_Å": 0.12, "wavenumbers_cm-1": "1602i 176 214 272 334 369 448 457 493 516 523 570 684 736 763 846 859 999 1060 1149 1152 1214 1242 1276 2885 2941 2978", "structure_Å": "C1 0.00 0.00 1.62; H2 -0.85 0.00 2.32; C3 1.36 -0.11 2.33; H4 1.21 -0.05 3.43; C5 2.10 -1.38 1.94; H6 1.43 -2.65 1.85; H7 2.91 -1.66 2.63; O8 2.22 1.00 2.01; O9 1.22 -3.83 1.53; Ir(s) -0.23 -1.31 0.03; Ir(s) -0.22 1.34 0.05; Ir(s) 2.57 -1.39 0.01; Ir(s) 2.56 1.36 0.12; Ir(s) -0.23 -4.08 0.11; Ir(s) 2.60 -4.12 0.07"}}, "run_times": ["a search for a fragment's poses with the learned potential PET-MAD (88 atoms): 731 s on 16 vCPUs (Intel Xeon).", "a search for a step's saddles with the learned potential PET-MAD (89 atoms): 1,604 s on 16 vCPUs (AMD EPYC).", "rev-vdW-DF2 search for a saddle and its ends in our DFT code, with the learned potential PET-MAD choosing the steps, 2 runs (89 atoms): 857 to 1,086 s each on 16 vCPUs (Intel Xeon).", "rev-vdW-DF2 relaxation of a slab in our DFT code (80 atoms): 58 s on 16 vCPUs (Intel Xeon).", "rev-vdW-DF2 single point on a slab in our DFT code, with a search for lower electronic states, 3 runs (80 to 89 atoms): 29 to 641 s each on 16 vCPUs (AMD EPYC, Intel Xeon).", "r²SCAN+rVV10 single point on a slab in our DFT code, with a search for lower electronic states, 2 runs (80 to 89 atoms): 193 to 391 s each on 16 vCPUs (AMD EPYC).", "optB88-vdW single point on a slab in our DFT code, with a search for lower electronic states, 2 runs (80 to 89 atoms): 49 to 111 s each on 16 vCPUs (AMD EPYC, Intel Xeon).", "RPBE single point on a slab in our DFT code, with a search for lower electronic states, 2 runs (80 to 89 atoms): 56 to 145 s each on 16 vCPUs (AMD EPYC, Intel Xeon).", "searches for saddles and their ends with a learned potential, and not DFT (89 atoms): 5 s on one shared H100.", "rev-vdW-DF2 force constants of an adsorbate by finite differences in our DFT code, 2 runs (89 atoms): 553 to 1,653 s each on 16 vCPUs (AMD EPYC, Intel Xeon)."]}